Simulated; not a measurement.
{"formula": "Na3Li(SO4)2·6H2O", "space_group": "R3c", "property": "relaxed structure and ground state", "method": {"name": "vdW-DF3-opt2", "program": "VASP 6.6.1", "in_general": "The crystal is relaxed with density functional theory in VASP, a plane-wave PAW code, using vdW-DF3-opt2, a nonlocal van der Waals functional, with spin. DFT starts from a learned potential's guess (PET-MAD or PET-OMat) where that lies near the starting structure, and from the starting structure too where the guess goes far. A few collinear magnetic orders are tried wherever a moment survives, and the relaxation keeps the starting symmetry unless such an order lowers it. All this is at 0 K, for perfectly ordered crystals, without zero-point energy, spin–orbit coupling or a Hubbard U. VASP gives the energies, forces and stresses, and our own optimiser moves the atoms and the cell, with the stress corrected for the finite cutoff."}, "values": {"volume_Å3_per_atom": 9.52, "density_g_per_cm3": 2.05, "formation_energy_eV_per_atom": -1.45, "band_gap_eV": 5.19, "least_direct_gap_eV": 5.19, "magnetic_order": "none"}, "structure": {"cell": {"a": 8.381, "c": 30.062}, "sites": [["Na", "18b", 0.0289, 0.2619, 0], ["Li", "6a", 0, 0, 0.2612], ["H", "18b", 0.0023, 0.3251, 0.8747], ["H", "18b", 0.0361, 0.4371, 0.4591], ["H", "18b", 0.1006, 0.3392, 0.4245], ["H", "18b", 0.1495, 0.4571, 0.24], ["S", "6a", 0, 0, 0.1491], ["S", "6a", 0, 0, 0.3984], ["O", "6a", 0, 0, 0.1978], ["O", "6a", 0, 0, 0.448], ["O", "18b", 0.0639, 0.1911, 0.3813], ["O", "18b", 0.1208, 0.4275, 0.2081], ["O", "18b", 0.1444, 0.4277, 0.4498], ["O", "18b", 0.1846, 0.4846, 0.2981]], "relaxed_in": "vdW-DF3-opt2", "starting_structure": "a calculated one from the Open Quantum Materials Database", "before_relaxation": {"space_group": "R3c", "cell": {"a": 8.251, "c": 29.656}, "sites": [["Na", "18b", 0.03, 0.2608, 0], ["Li", "6a", 0, 0, 0.2619], ["H", "18b", 0.0055, 0.3261, 0.8746], ["H", "18b", 0.0327, 0.4371, 0.4593], ["H", "18b", 0.0995, 0.3383, 0.4242], ["H", "18b", 0.1503, 0.4543, 0.2407], ["S", "6a", 0, 0, 0.1489], ["S", "6a", 0, 0, 0.3978], ["O", "6a", 0, 0, 0.198], ["O", "6a", 0, 0, 0.4479], ["O", "18b", 0.0655, 0.1936, 0.3806], ["O", "18b", 0.121, 0.4247, 0.2082], ["O", "18b", 0.1422, 0.4257, 0.4503], ["O", "18b", 0.1828, 0.4827, 0.2978]]}}, "notes_on_the_results": {"notes": ["Relaxed Na₃Li(SO₄)₂·6H₂O: space group R3c, 64 atoms in the primitive cell, 9.52 Å³ per atom, 2.05 g/cm³", "Neighbours: Na has 6 O at 2.35 to 2.60 Å [NaO₆ octahedron, uneven bonds, angles 78 to 104°]. Li has 4 O (1 at 1.91 and 3 at 1.95 Å) [LiO₄ tetrahedron]. H1, H2 and H4 have 1 O at 0.99 Å, and face 1 O at 1.77 to 1.89 Å (O–H···O 163 to 174°). H3 has 1 O at 1.00 Å, and faces 1 O at 1.71 Å (O–H···O 170°). S1 and S2 have 4 O at 1.46 to 1.50 Å. O1 has 1 S at 1.46 Å and 1 Li at 1.91 Å. O2 has 1 S at 1.49 Å and 3 Na at 2.60 Å. O3 and O6 have 1 S at 1.50 Å and 1 Na at 2.35 to 2.49 Å. O4 has 2 H at 0.99 Å (104° apart) and 2 Na at 2.35 and 2.36 Å (Na–O–Na 100°). O5 has 2 H at 0.99 and 1.00 Å (105° apart), 1 Li at 1.95 Å and 1 Na at 2.41 Å. The shortest Na–Na distance is 3.61 Å and Na–Li 3.75 Å.", "Formation energy: −1.450 eV per atom, from bcc Na (space group Im-3m), bcc Li (space group Im-3m), H₂ molecules, orthorhombic S₈ (space group Fddd) and O₂ molecules.", "Magnetism: no moments survive from a start with parallel spins.", "Band gap (vdW-DF3-opt2): 5.19 eV, direct, at Γ."]}, "run_times": {"this_calculation": ["The learned potential PET-MAD, first guess at the structure, which DFT may not use (64 atoms): 16 s on 4 vCPUs (Intel Xeon).", "VASP, vdW-DF3-opt2 single point, 2 runs (64 atoms): 2.9 min (16 k-points, spin-polarised, light settings) and 3.4 min (36 k-points) on 32 vCPUs (AMD EPYC).", "The learned potential PET-OMat, finite-difference Hessian to precondition DFT's relaxation (64 atoms): 18 s on 4 vCPUs (Intel Xeon).", "VASP, vdW-DF3-opt2 relaxation (64 atoms, 16 k-points, 5 steps): 9.6 min on 32 vCPUs (AMD EPYC).", "VASP, vdW-DF3-opt2 single point with band energies (64 atoms, 25 k-points, bands at 30 k-points): 10 min on 32 vCPUs (AMD EPYC).", "Together these used 14 vCPU-hours."]}}